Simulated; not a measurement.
{"formula": "HfTiAs2", "space_group": "P6_3mc", "property": "plasma frequency and Fermi velocity", "method": {"name": "r²SCAN", "program": "The DFT code and BoltzTraP2 26.3.1", "known_error": "In our tests on 28 metals, its plasma frequencies missed the measured ones by 13% in the median and were mostly too high, most of all in the magnets Fe and FeSn, at 1.7 and 2.6 times the measured."}, "notes": ["BoltzTraP2 interpolated the bands from 325 irreducible k-points. The sums over the Fermi surface are at 300 K, without spin–orbit coupling. The plasma frequency is Drude's, unscreened. All electrons are taken to have one mean free path λ, which isn't calculated. Correlations that make electrons heavier are left out."], "structure": {"cell": {"a": 3.726, "c": 12.346}, "sites": [["Hf", "2b", "1/3", "2/3", 0], ["Ti", "2b", "1/3", "2/3", 0.2654], ["As", "2a", 0, 0, 0.3748], ["As", "2b", "1/3", "2/3", 0.637]], "relaxed_in": "r²SCAN", "starting_structure": "a calculated one from the Open Quantum Materials Database"}, "values": {"plasma_frequency_eV": 2.58, "rms_fermi_velocity_1e5_m_per_s": 3.44, "resistivity_times_mean_free_path_1e-16_ohm_m2": 27.7, "lowest_plasma_frequency_eV": 2.0, "highest_plasma_frequency_eV": 2.83, "resistivity_times_mean_free_path_along_best_axis_1e-16_ohm_m2": 24.3, "resistivity_times_mean_free_path_along_worst_axis_1e-16_ohm_m2": 38.9}, "ground_state": {"method": "r²SCAN", "program": "dft", "energy_above_hull_meV_per_atom": 0, "magnetic_order": "none"}, "notes_on_the_results": {"notes": ["The plasma frequency is 2.83 eV in the ab plane and 2.00 along c, with a root mean square of 2.58. On their own k-mesh, these sums have 0.40 states per eV and atom at the Fermi level.", "The resistivity times λ is 24.3 × 10⁻¹⁶ Ω m² in the ab plane and 38.9 along c, with a harmonic mean of 27.7."]}, "run_times": {"this_property": ["r²SCAN single point with band energies, 2 runs (8 atoms, 484 k-points): 24 s (bands at 60 k-points) and 38 s (bands at 144 k-points) on 4 vCPUs (AMD EPYC).", "r²SCAN single point with band energies, 3 runs (8 atoms, 484 k-points): from 20 s (bands at 325 k-points) to 22 s (bands at 320 k-points) on 16 vCPUs (AMD EPYC), summing to 64 s.", "BoltzTraP2, band interpolation and Boltzmann transport, 3 runs (8 atoms, 9 bands): from 5 s (60 irreducible k-points) to 7 s (325 irreducible k-points) on 4 vCPUs (AMD EPYC), summing to 18 s.", "Together these used 22 vCPU-minutes."]}}